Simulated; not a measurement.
{"formula": "La11V4O26", "space_group": "P-1", "property": "orbital make-up of the electronic states", "method": {"name": "r²SCAN+U (U = 1 eV on V), with Löwdin's projections of the states", "program": "our DFT code", "known_error": "In our tests on eleven compounds of Cr to Ni, VASP's U, which acts on other orbitals than our DFT code's, gave the d states 1 to 9 points more of the valence edge, in one made the lowest empty state another band's, and moved the d states' centre up by up to 0.4 eV and the anion's p down by up to 0.6 in the five where those were compared, while another choice of orbitals often changes a share by 10 to 60% of itself."}, "notes": ["Our DFT code projects the states on free atoms' orbitals, made orthogonal by Löwdin's method, and our own script averages over energy, so counts and shares are approximate.", "A shell's centre is the mean energy of the middle 80% of its filled states, over all its element's atoms, and its marks are the means around their 10% and 90% points. Its count includes its share of the bonds, so a formally empty shell has one too.", "What a shell has below the lowest energy that is counted, as in the 2s bands of N, O and F, is left out, so its count can be short.", "Energies are from the Fermi level, and states are counted down to −12 eV. A shell may have gaps between its marks, so its centre is a mean and needn't be a level. Weight in a distant band can pull a mark far out, and the centre too.", "The U lowers the filled states of the shell that it acts on and raises the empty ones, so these figures depend on its size.", "Densities of states are of both spins, and are converged to about 5%, except beside narrow peaks and in dips. Those at the Fermi level are averaged over about 0.1 eV, so beside a steep edge they take in its tail.", "The rest of the states lies in shells that aren't named, such as most elements' outer s, or in no orbital, as between the atoms. Most metals' empty p shells aren't projected on, so their neighbours' counts and shares take in part of that weight.", "The d shell of La is wide enough to take in part of the neighbours' states, so its weight in the filled states and at the Fermi level can be too high.", "The f shell of La is empty in the free atom, so its count is mixed in from other states, and its weight in the filled states and at the Fermi level depends much on the projection.", "The remaining notes are on the crystal's structure and ground state.", "r²SCAN+U can choose the wrong magnetic order, or give one to a crystal that really has none.", "A U can give moments to a compound with one d electron that really has none, as it does the metal SrVO₃, and VO₂, whose ions really pair."], "caution": "The crystal's structure or ground state is in some doubt; see the notes after the results.", "values": {"filled_shells": {"La 5d": {"electrons_per_atom": 1.1, "centre_eV": -4.63, "lower_mark_eV": -6.2, "upper_mark_eV": -3.3}, "La 4f": {"electrons_per_atom": 0.2, "centre_eV": -3.61, "lower_mark_eV": -5.2, "upper_mark_eV": -2.8}, "V 3d": {"electrons_per_atom": 2.9, "centre_eV": -5.9, "lower_mark_eV": -6.4, "upper_mark_eV": -3.3}, "O 2p": {"electrons_per_atom": 4.8, "centre_eV": -4.45, "lower_mark_eV": -6.2, "upper_mark_eV": -3.0}}, "states_at_the_fermi_level_per_eV_per_atom": 0.22, "mean_states_per_eV_per_atom_in_ranges_from_the_fermi_level": {"−1.5 to 0 eV": 0.017, "−0.3 to 0 eV": 0.083, "0 to 0.3 eV": 0.08, "0 to 1.5 eV": 0.21}, "shares_at_the_fermi_level_percent": {"V 3d": 67, "O 2p": 26, "La 5d": 3, "La 4f": 1, "the rest": 3}, "states_at_the_fermi_level_per_eV_per_atom_of_its_element": {"La 5d": 0.025, "La 4f": 0.012, "V 3d": 1.53, "O 2p": 0.09}}, "structure": {"cell": {"a": 7.085, "b": 10.19, "c": 10.285, "alpha": 77.72, "beta": 71.59, "gamma": 69.95}, "sites": [["La", "1a", 0, 0, 0], ["La", "2i", 0.0885, 0.6545, 0.8397], ["La", "2i", 0.2199, 0.0156, 0.5951], ["La", "2i", 0.3238, 0.3635, 0.3412], ["La", "2i", 0.3766, 0.0291, 0.1934], ["La", "2i", 0.48, 0.6694, 0.0464], ["V", "2i", 0.0985, 0.318, 0.8075], ["V", "2i", 0.2219, 0.7276, 0.4567], ["O", "2i", 0.0152, 0.9058, 0.7995], ["O", "2i", 0.0188, 0.4627, 0.6963], ["O", "2i", 0.0308, 0.2704, 0.4989], ["O", "2i", 0.103, 0.7355, 0.0642], ["O", "2i", 0.1746, 0.392, 0.9158], ["O", "2i", 0.196, 0.9056, 0.406], ["O", "2i", 0.2663, 0.2736, 0.1684], ["O", "2i", 0.2684, 0.1552, 0.7519], ["O", "2i", 0.3238, 0.6841, 0.5974], ["O", "2i", 0.3607, 0.6311, 0.3242], ["O", "2i", 0.3619, 0.9199, 0.0095], ["O", "2i", 0.443, 0.5797, 0.8663], ["O", "2i", 0.4503, 0.1078, 0.3851]], "relaxed_in": "r²SCAN+U (U = 1 eV on V)", "starting_structure": "a calculated one from the Materials Project"}, "ground_state": {"method": "r²SCAN+U", "program": "our DFT code", "energy_above_hull_meV_per_atom": 0, "magnetic_order": "ferromagnetic", "kind_of_order_is_decided_in_this_method": false}, "notes_on_the_results": {"notes": ["Within 1.5 eV of the Fermi level the density of states, per eV and atom and averaged over about 0.1 eV, is highest (0.94) at +0.90 eV. It stays above half of that from +0.83 to +1.08 eV. Unaveraged, it is under 0.002, as in a gap or a very light band, from about −2.63 to −0.08 eV.", "The remaining notes are on the crystal's structure and ground state.", "The magnetic order is undecided, since the lowest states are too close to rank with confidence.", "The electrons with a U may settle in several states, and this is the lowest that a search found in this cell.", "The ground state's Fermi level lies less than 0.1 eV above a gap of about 2.6 eV, with 1 electron between them for every 41 atoms, and less than 0.1 eV below a gap of about 0.7 eV, with 1 hole between them for every 41 atoms. A functional without exact exchange, or a high symmetry, can spread out a carrier that the real crystal traps.", "The crystal comes out as a metal with its U, which suits insulators: a U favours moments, and an order of charges or orbitals that would open a gap can be missed."]}, "run_times": {"this_property": ["Our DFT code, r²SCAN+U single point with density of states (41 atoms, 96 k-points, 490-point k-mesh for the density of states, spin-polarised): 18 min on 16 vCPUs (AMD EPYC)."]}}